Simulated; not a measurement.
{"formula": "CsCa2Br5", "space_group": "Immm", "property": "orbital make-up of the electronic states", "method": {"name": "r²SCAN+rVV10, with Löwdin's projections of the states", "program": "our DFT code", "known_error": "In our tests on 61 crystals, our DFT code and VASP agreed within 0.05 eV on a centre and 1 point on a share nine times in ten, but another choice of orbitals often changes a share by 10 to 60% of itself, and typically moves a centre by 0.1 eV, or by 0.3 for an early metal's d and 0.7 for a metal's p."}, "notes": ["Our DFT code projects the states on free atoms' orbitals, made orthogonal by Löwdin's method, and our own script averages over energy, so counts and shares are approximate.", "A shell's centre is the mean energy of the middle 80% of its filled states, over all its element's atoms, and its marks are the means around their 10% and 90% points. Its count includes its share of the bonds, so a formally empty shell has one too.", "Energies are from the valence-band top, and states are counted down to −17 eV. A shell may have gaps between its marks, so its centre is a mean and needn't be a level. Weight in a distant band can pull a mark far out, and the centre too.", "The shares of the highest filled and the lowest empty state are means over any states that are degenerate with them. Those within 0.3 eV can differ, since a flatter band nearby can outweigh that state.", "The rest of the states lies in shells that aren't named, such as most elements' outer s, or in no orbital, as between the atoms. Most metals' empty p shells aren't projected on, so their neighbours' counts and shares take in part of that weight.", "The empty d shell of Ca is projected on for the shares, and not for the counts.", "The empty d shell of Cs isn't projected on, so the other atoms' shares take in part of that weight.", "The d shell of Ca is wide enough to take in part of the neighbours' states, so its weight in the filled states can be too high.", "These states are calculated without spin–orbit coupling, which would split Br 4p and Cs 5p.", "The remaining notes are on the crystal's structure and ground state.", "The gap of a halide in r²SCAN+rVV10 is typically 25 to 35% too narrow, by our tests."], "structure": {"cell": {"a": 4.432, "b": 7.441, "c": 15.565}, "sites": [["Cs", "2a", 0, 0, 0], ["Ca", "4j", 0.5, 0, 0.3154], ["Br", "2d", 0.5, 0, 0.5], ["Br", "8l", 0, 0.2594, 0.3427]], "relaxed_in": "r²SCAN+rVV10", "starting_structure": "a calculated one from the Alexandria database"}, "values": {"filled_shells": {"Cs 5p": {"electrons_per_atom": 6.0, "centre_eV": -6.98, "lower_mark_eV": -7.2, "upper_mark_eV": -6.8}, "Br 4p": {"electrons_per_atom": 5.7, "centre_eV": -1.59, "lower_mark_eV": -2.7, "upper_mark_eV": -0.4}}, "shares_within_0.3_eV_of_the_valence_band_top_percent": {"Br 4p": 97, "Ca 3d": 2, "the rest": 1}, "shares_within_0.3_eV_of_the_conduction_band_bottom_percent": {"Ca 3d": 62, "Br 4p": 3, "the rest": 35}, "shares_of_the_highest_filled_state_percent": {"Br 4p": 99, "Ca 3d": 1}, "shares_of_the_lowest_empty_state_percent": {"Ca 3d": 59, "Br 4p": 2, "the rest": 39}}, "ground_state": {"method": "r²SCAN+rVV10", "program": "our DFT code", "energy_above_hull_meV_per_atom": 24, "magnetic_order": "none"}, "notes_on_the_results": {"notes": ["The highest energy at which Cs 5p holds most of the states is −6.79 eV, and the next band begins 3.50 eV above that."]}, "run_times": {"this_property": ["Our DFT code, r²SCAN+rVV10 single point with density of states, 2 runs (8 atoms, 6×6×6 k-mesh, 13×13×13 k-mesh for the density of states): 57 s each on 16 vCPUs (Intel Xeon).", "Of these, the runs added for the analysis of the shells (methods run: r²SCAN+rVV10) used 15 vCPU-minutes.", "Of these, the runs added for the analysis of the band edges (methods run: r²SCAN+rVV10) used 15 vCPU-minutes.", "A calculation may also rest on runs that weren't added for it."]}}